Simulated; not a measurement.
{"formula": "MoBr3", "space_group": "P6_3/mcm", "property": "electronic permittivity and Born charges", "method": {"name": "HSE06 perturbation theory, with the ions held, on the structure from r²SCAN+U+rVV10 (U = 2.7 eV on Mo), in its magnetic order and averaged over that order's domains", "program": "dft", "known_error": "In our tests of HSE06 on 15 magnetic insulators, beside four in which it gave no value or didn't finish, the electronic permittivity was typically 6% from the measured one, and no crystal's mean error was much over 10%, except in two compounds of Eu, whose values were 20 and 51% too high, but no tested crystal was made of layers or chains or had a moment on a 4d or 5d metal."}, "notes": ["The indices and the reflectance, at normal incidence, hold well below the gap and above the vibrations, and the polarisability is by Clausius and Mossotti's relation. A single permittivity is a mean over directions, and the single index and the reflectance follow from the mean electronic permittivity. The principal indices are listed lowest first, and the birefringence is their spread.", "Tensors have x along a and y in the plane of a and b, and a Born tensor is that of the atom at its site's listed position, with a row for each direction of the field.", "The structure's stability wasn't tested in HSE06.", "The remaining notes are on the crystal's structure and ground state.", "A real form can lie above another if it is made at high pressure or temperature. DFT can also misrank two forms, as r²SCAN puts rutile above anatase, and hcp Co above bcc.", "r²SCAN+U+rVV10 can choose the wrong magnetic order, or give one to a crystal that really has none."], "caution": "Some of these results are doubtful; see the notes after them.", "structure": {"cell": {"a": 6.558, "c": 6.422}, "sites": [["Mo", "2b", 0, 0, 0], ["Br", "6g", 0.3158, 0, 0.25]], "relaxed_in": "r²SCAN+U+rVV10 (U = 2.7 eV on Mo)", "starting_structure": "a measured one from the Crystallography Open Database"}, "values": {"electronic_permittivity": 4.24, "refractive_index": 2.06, "principal_refractive_indices": [1.891, 1.891, 2.359], "birefringence": 0.468, "reflectance_below_the_gap": 0.12, "electronic_polarisability_Å3_per_formula_unit": 14.8, "electronic_permittivity_tensor": [[3.58, 0, 0], [0, 3.58, 0], [0, 0, 5.56]], "born_charges_e": [{"site": "Mo", "mean": 2.48, "tensor": [[1.78, 0, 0], [0, 1.78, 0], [0, 0, 3.87]]}, {"site": "Br", "mean": -0.83, "tensor": [[-1.04, 0, 0], [0, -0.14, 0], [0, 0, -1.29]]}]}, "ground_state": {"method": "r²SCAN+U+rVV10", "program": "dft", "energy_above_hull_meV_per_atom": 31, "magnetic_order": "antiferromagnetic"}, "notes_on_the_results": {"notes": ["The field's k-mesh was a little too coarse. So HSE06's response is corrected by half of the change that PBEsol+U shows from that mesh to a converged one, since HSE06's electronic permittivity changed by about that share in our tests. Uncorrected, the mean electronic permittivity is 4.19.", "The remaining notes are on the crystal's structure and ground state.", "The crystal's relaxation began in space group Pmmn with 16 atoms in the primitive cell, and ended within 0.03 Å of the higher symmetry of space group P6_3/mcm.", "The crystal lies 31 meV per atom above another structure of this formula, one built by analogy with a form of CrBr₃, in space group R-3.", "A U works against bonds between atoms of Mo or W, and favours moments in their place. In this crystal, atoms of Mo or W have moments, and their polyhedra share edges or faces. Not all such neighbours really bond. But if these do, their moments, their couplings and the gap may be false, and a form with shorter bonds may be more stable.", "The gap in r²SCAN+U+rVV10 may be too narrow, but a U on Mo or W can also open a gap in a crystal that is really a metal."]}, "run_times": {"this_property": ["HSE06 single point (8 atoms, 16 k-points, spin-polarised): 24 s on 16 vCPUs (Intel Xeon).", "HSE06 DFPT permittivity and Born charges with their ground state (8 atoms, 16 k-points, spin-polarised): 16 min on 16 vCPUs (Intel Xeon).", "PBEsol+U single point, 2 runs (spin-polarised): 17 s (16 atoms, 18 k-points) and 31 s (8 atoms, 180 k-points) on 4 vCPUs.", "PBEsol+U single point (16 atoms, 90 k-points, spin-polarised): 16 s on 16 vCPUs (Intel Xeon).", "PBEsol+U single point with band energies, 2 runs (8 atoms, 180 k-points, spin-polarised): 13 s (bands at 100 k-points) and 14 s (bands at 62 k-points) on 16 vCPUs (Intel Xeon).", "PBEsol+U DFPT permittivity and Born charges with their ground state (8 atoms, 16 k-points, spin-polarised): 54 s on 4 vCPUs (Intel Xeon).", "PBEsol+U DFPT permittivity and Born charges with their ground state (8 atoms, 72 k-points, 288-point k-mesh for the field's response in a reduced basis, 480-point k-mesh for the sum of the electric susceptibility, spin-polarised): 4.6 min on 16 vCPUs (Intel Xeon).", "Together these used 5.8 vCPU-hours."]}}